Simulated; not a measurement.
{"formula": "MgPd4Cu3", "space_group": "P4/mmm", "property": "surface energy and work function", "of": {"face": "(1 0 1)", "terminations": ["MgCu, with 2 Pd at 0.87 Å beneath it as cut", "2 Pd, with 2 Cu at 0.87 Å beneath it as cut"]}, "method": {"name": "r²SCAN on a slab", "program": "dft", "known_error": "In our r²SCAN tests, work functions were 0.2 eV too low on average and up to 0.7 (37 faces of 16 crystals), and five elements' mean surface energies within 21% of measurement; compounds' are untested."}, "notes": ["The surface stress is rough: in our test on one face of a metal, it went from 0.8 to 1.9 N/m with the mesh and the thickness.", "The cut breaks 25.4 Pd–Cu (2.59 to 2.63 Å), 19.1 Pd–Pd (2.95 to 3.09 Å), 12.7 Mg–Pd (2.63 Å), 9.5 Cu–Cu (3.01 to 3.02 Å) and 9.5 Mg–Cu (3.01 to 3.02 Å) bonds per nm², for the two new faces together.", "The slab's two sides differ, so its energy and stress are their means, and any pair of numbers is in the order of the terminations.", "The slab is bare and stoichiometric. A learned potential (PET-OMat) chose its cut and starting positions, from which r²SCAN relaxed it, with its middle held. A reconstruction may have been missed, and no other thickness was tried."], "values": {"mean_surface_energy_J_per_m2": 1.83, "work_function_eV": [3.82, 4.68], "mean_tensile_surface_stress_averaged_over_directions_N_per_m": 1.6, "outer_atoms_move_out_from_slab_middle_A": [{"Cu": -0.2, "Mg": 0.0}, {"Pd": -0.15}]}, "structure": {"cell": {"a": 4.26, "c": 6.037}, "sites": [["Mg", "1a", 0, 0, 0], ["Pd", "4i", 0, 0.5, 0.256], ["Cu", "1b", 0, 0, 0.5], ["Cu", "1c", 0.5, 0.5, 0], ["Cu", "1d", 0.5, 0.5, 0.5]], "relaxed_in": "r²SCAN", "starting_structure": "a calculated one from the Alexandria database", "slab": {"atoms": 24, "thickness_A": 10.4, "surface_cell": {"a": 4.26, "b": 7.39, "gamma": 90.0}}}, "ground_state": {"method": "r²SCAN", "program": "dft", "energy_above_hull_meV_per_atom": 2, "magnetic_order": "none"}, "notes_on_the_results": {"notes": ["Another cut of this face gives 1.8 J/m².", "Another cut of this face gives 1.83 J/m², as the mean of its two sides."]}, "run_times": {"this_property": ["The learned potential PET-OMat, first guess at the structure, which DFT may not use (8 atoms): 7 s on 4 vCPUs (AMD EPYC).", "The learned potential PET-OMat, screening and relaxations of candidate slabs, 3 runs (at most 112 atoms): from 58 s (1 face) to 3.2 min (13 faces) on 16 vCPUs (AMD EPYC), summing to 5.2 min.", "r²SCAN relaxation in a fixed cell, 6 runs (cell with vacuum): from 15 s (24 atoms, 81 k-points, 4 steps) to 55 s (48 atoms, 25 k-points, 4 steps) on 16 vCPUs (AMD EPYC), summing to 2.4 min.", "r²SCAN single point, 7 runs: from 18 s (24 atoms, 169 k-points, cell with vacuum) to 69 s (48 atoms, 56 k-points, cell with vacuum) on 16 vCPUs, summing to 4.2 min.", "r²SCAN single point, 3 runs (8 atoms): from 12 s (1,859 k-points) to 34 s (1,976 k-points) on 4 vCPUs (AMD EPYC), summing to 67 s.", "Together these used 3.2 vCPU-hours.", "These runs were for 6 cuts of its faces together."]}}